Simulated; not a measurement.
{"material": "amorphous SiO₂/largely crystalline HfO₂ with an oxide layer of 75% Dy and 25% Rb", "family": "dipole layers between amorphous silica and largely crystalline hafnia", "design": {"dopant": "Rb", "codopant": "Dy", "share": 75}, "added_cations_1e14_per_cm2": {"Dy": 5.44, "Rb": 1.81}, "method": "Learned potentials made this structure. NEP89 quenched the two films, and PET-MAD relaxed them, and then, with every mass set to 25 u, melted the middle of the stack at 5000 K, held it at 3200 K for 4.5 ps, cooled it to 1400 K in 9 ps and then to 100 K, and relaxed it. r²SCAN in our DFT code at 500 eV (PAW, Γ point, dipole correction) then relaxed it for up to 12 steps, towards 0.12 eV/Å. Atoms tagged 0 stayed where the potentials put them, and those tagged 2 moved as one body. The undoped stacks' and crystalline oxides' values were calculated beforehand in our DFT code, with the same PAW files. A threshold shift is the vacuum step of a blank, which is the same stack with a layer of HfO₂, less this stack's. The learned potential is poor for open 4f shells, so it melted Y in place of Dy, and only the DFT relaxation tells the two apart. There Dy is trivalent, with its 4f electrons held in the core, so their levels are left out of the gap.", "check_against_measurements": "This method missed its check: for six elements, differences between mean shifts were 0.32 V off, where 0.25 was allowed and predicting no change gives 0.44. That supports a large change's direction, and not its size. The other quantities are unchecked. Measured with Dy alone, in other stacks: about −0.25 V from a 1 nm cap, of which an unknown share reached the interface (Van Elshocht et al., Journal of Vacuum Science and Technology B 27, 209, 2009). No measured shift was compared for Rb.", "limits": "There is no silicon channel, gate metal or fixed charge, and the layer was put at the interface by hand. The potentials have no explicit long-range electrostatics. PET-MAD's energies favour large dipoles more than r²SCAN's do, so it probably exaggerates differences between layers. The slab's free faces can set its gap. The melt's height is fixed by an assumed volume for each oxide, which the added thickness mostly repeats.", "note": "This is one small glass. Its step scatters from glass to glass by 0.6 to 1.2 V, depending on the layer, so only the mean of many is a prediction. A state's shares are as our DFT code divides it among the atoms, and another division would give other shares.", "caution": "Some of these results are doubtful; see the notes after them.", "zero_of_the_shifts": "The blank only adds HfO₂ to HfO₂, which should shift nothing, yet its vacuum step lies 0.26 ± 0.05 V from that of the stack with no layer, for an unknown cause. So the zero of these shifts is unsure by about that much, and those from the blank were mostly more negative than the measured ones.", "threshold_shift_of_all_cells_V": {"mean": -0.789, "standard_error": 0.092, "cells": 127, "mean_from_the_stack_with_no_layer": -0.521}, "r2SCAN": {"vacuum_step_hafnia_less_silica_eV": 1.724, "slab_gap_eV": 2.684, "highest_filled_state_shares": {"O": 0.94, "Si": 0.0, "Hf": 0.06, "Dy": 0.0, "Rb": 0.0}, "lowest_empty_state_shares": {"O": 0.69, "Si": 0.24, "Hf": 0.0, "Dy": 0.0, "Rb": 0.06}, "threshold_shift_V": -2.74, "largest_force_left_eV_per_angstrom": 0.108, "dopants": {"Dy": {"effective_coordination_number": 5.13, "oxygen_bond_angstrom": 2.235, "share_of_its_oxygens_on_Si": 0.42, "share_of_its_oxygens_on_Hf": 0.65}, "Rb": {"effective_coordination_number": 7.63, "oxygen_bond_angstrom": 3.142, "share_of_its_oxygens_on_Si": 0.94, "share_of_its_oxygens_on_Hf": 0.11}}, "Si_O_Si_bridges": 41, "oxygens_on_one_Si": 14, "O_O_bonds": 0}, "structure_from_the_learned_potentials": {"cell_angstrom": [10.5, 10.5, 29.0], "elements": "O Si O O O Si Si Si Si O O Si O O O O Si O O O O O O Si O Si O O O O O Si O O O O Si O O Si O O Si O Si Si O O O Si Si Si Si O Si Si O Si O O O Si Si O O O O O O O O O O Hf O O O Hf Hf Hf O O O Hf O O O O Hf Hf Hf Hf O Hf Hf O O O O O Hf Hf O O O Hf Hf Hf O O O O O O O Hf O O O O O O O Hf O O Hf Hf Hf O O Hf O O O O Hf O O O O O O Hf O O Dy Dy O O Dy Dy O Rb Rb Dy O O O Dy O O", "tags": "100111011111110000011000110101110111101010111000010100011101000001110001222211122121211111112122112221212221222211121112211212122111221122112212111111111111111111", "positions_angstrom": [[0.801, 8.14, 10.423], [4.524, 10.298, 5.682], [1.972, 4.996, 6.228], [3.364, 0.25, 9.549], [1.973, 3.881, 12.928], [3.027, 3.918, 9.726], [3.104, 3.962, 6.798], [0.502, 7.953, 12.061], [6.149, 9.162, 10.908], [9.292, 6.564, 10.218], [1.413, 8.92, 13.015], [2.275, 2.268, 13.243], [5.588, 1.642, 15.774], [4.224, 2.863, 10.205], [4.598, 0.019, 7.32], [3.506, 0.895, 5.019], [0.924, 6.164, 6.693], [7.426, 4.479, 6.075], [9.435, 8.549, 8.392], [0.938, 6.364, 12.41], [6.619, 0.196, 10.777], [1.912, 10.171, 6.624], [0.801, 6.593, 8.262], [9.848, 1.529, 6.026], [4.049, 9.614, 14.525], [0.504, 5.692, 17.068], [3.828, 8.836, 5.458], [5.186, 8.912, 9.581], [4.62, 3.964, 6.131], [1.932, 2.667, 9.688], [7.068, 5.336, 10.309], [10.332, 7.455, 9.317], [3.237, 8.404, 7.977], [5.976, 3.44, 13.656], [9.678, 4.777, 17.029], [5.49, 8.931, 12.374], [3.084, 1.64, 10.342], [7.57, 10.186, 7.275], [0.261, 7.117, 17.9], [2.565, 8.672, 6.502], [8.749, 1.355, 11.975], [9.697, 3.078, 6.433], [5.235, 2.154, 14.236], [7.208, 7.978, 10.626], [5.459, 9.85, 13.757], [2.15, 1.126, 5.902], [9.974, 0.565, 7.339], [9.91, 5.659, 6.309], [6.497, 2.114, 6.662], [7.881, 6.559, 11.116], [7.138, 0.727, 6.092], [7.917, 1.184, 10.637], [8.919, 4.444, 6.781], [8.658, 4.427, 8.4], [4.135, 9.626, 8.605], [7.346, 4.093, 9.335], [7.569, 6.172, 12.631], [2.27, 5.391, 12.32], [6.092, 4.233, 8.277], [2.737, 1.426, 11.896], [2.488, 2.455, 6.798], [8.942, 10.105, 8.158], [6.124, 3.7, 6.734], [1.508, 7.546, 6.019], [8.492, 1.073, 5.247], [7.479, 2.638, 10.003], [8.813, 0.346, 9.563], [9.531, 8.501, 12.392], [3.309, 4.565, 8.263], [6.03, 0.002, 5.146], [0.724, 1.404, 5.169], [2.684, 5.116, 10.745], [3.676, 2.75, 22.163], [5.426, 3.866, 22.444], [0.179, 5.276, 21.963], [5.42, 5.237, 23.913], [2.22, 4.006, 20.211], [7.134, 0.315, 19.804], [7.244, 5.712, 19.857], [7.179, 1.283, 23.554], [7.177, 0.027, 21.972], [0.086, 2.123, 18.376], [1.925, 10.487, 23.926], [2.09, 2.819, 18.467], [7.174, 8.001, 22.155], [5.372, 6.689, 19.775], [2.884, 6.775, 18.769], [3.662, 9.622, 18.229], [1.943, 8.513, 18.402], [3.778, 0.328, 19.911], [9.059, 8.15, 18.629], [3.418, 5.716, 16.77], [3.664, 5.277, 21.963], [8.88, 3.333, 18.525], [8.93, 3.865, 22.447], [8.923, 5.24, 23.914], [1.936, 1.335, 19.978], [5.555, 1.452, 20.075], [8.932, 10.488, 23.924], [5.427, 10.488, 23.927], [5.424, 9.118, 22.454], [3.765, 5.331, 19.938], [3.673, 0.026, 21.97], [5.413, 9.365, 20.271], [0.179, 2.75, 22.165], [3.67, 6.528, 23.548], [1.927, 3.868, 22.451], [0.013, 0.616, 20.0], [0.178, 0.028, 21.966], [0.172, 8.002, 22.158], [5.43, 2.43, 23.974], [1.919, 7.681, 23.978], [3.81, 1.703, 18.291], [4.01, 4.345, 18.118], [1.789, 9.379, 16.317], [3.678, 1.281, 23.554], [8.757, 1.553, 20.044], [8.743, 4.141, 20.279], [8.856, 6.795, 20.023], [1.929, 2.43, 23.981], [5.424, 7.678, 23.976], [1.894, 1.77, 16.638], [5.434, 4.162, 20.329], [7.171, 6.531, 23.543], [4.615, 5.159, 15.395], [7.169, 5.276, 21.959], [5.375, 8.205, 18.401], [8.924, 9.118, 22.45], [0.178, 1.279, 23.554], [7.221, 7.452, 18.169], [4.299, 7.526, 16.744], [7.406, 0.227, 16.28], [7.18, 2.751, 22.16], [8.92, 7.68, 23.975], [9.03, 0.822, 15.128], [3.462, 6.198, 13.06], [1.922, 9.118, 22.451], [3.672, 8.001, 22.164], [8.787, 9.552, 17.046], [7.206, 4.488, 18.244], [1.923, 5.238, 23.925], [8.928, 2.431, 23.981], [8.82, 9.484, 20.197], [0.172, 6.532, 23.548], [1.64, 4.639, 17.558], [6.648, 9.557, 14.804], [5.556, 5.502, 13.564], [2.525, 8.06, 14.643], [0.276, 9.755, 18.544], [5.581, 0.892, 13.258], [3.556, 0.506, 16.359], [9.899, 0.068, 13.219], [1.533, 6.319, 15.84], [6.526, 7.155, 7.817], [9.274, 3.775, 13.96], [0.168, 0.463, 16.608], [2.131, 9.217, 20.284], [0.973, 1.531, 13.802], [6.339, 10.035, 17.97], [5.66, 2.935, 18.392], [3.563, 2.218, 14.275], [7.607, 1.819, 17.8]]}, "structure_after_r2SCAN": {"cell_angstrom": [10.5, 10.5, 29.0], "elements": "O Si O O O Si Si Si Si O O Si O O O O Si O O O O O O Si O Si O O O O O Si O O O O Si O O Si O O Si O Si Si O O O Si Si Si Si O Si Si O Si O O O Si Si O O O O O O O O O O Hf O O O Hf Hf Hf O O O Hf O O O O Hf Hf Hf Hf O Hf Hf O O O O O Hf Hf O O O Hf Hf Hf O O O O O O O Hf O O O O O O O Hf O O Hf Hf Hf O O Hf O O O O Hf O O O O O O Hf O O Dy Dy O O Dy Dy O Rb Rb Dy O O O Dy O O", "tags": "100111011111110000011000110101110111101010111000010100011101000001110001222211122121211111112122112221212221222211121112211212122111221122112212111111111111111111", "positions_angstrom": [[0.864, 8.165, 10.371], [4.524, 10.298, 5.682], [1.972, 4.996, 6.228], [3.36, 0.22, 9.54], [2.0, 3.868, 12.897], [3.049, 3.893, 9.714], [3.104, 3.962, 6.798], [0.601, 7.955, 12.02], [6.24, 9.139, 10.776], [9.366, 6.529, 10.172], [1.525, 8.937, 12.921], [2.362, 2.265, 13.21], [5.864, 1.719, 15.418], [4.242, 2.821, 10.154], [4.598, 0.019, 7.32], [3.506, 0.895, 5.019], [0.924, 6.164, 6.693], [7.426, 4.479, 6.075], [9.435, 8.549, 8.392], [1.021, 6.361, 12.336], [6.675, 0.172, 10.597], [1.912, 10.171, 6.624], [0.801, 6.593, 8.262], [9.848, 1.529, 6.026], [4.369, 9.686, 14.389], [0.809, 5.779, 16.782], [3.828, 8.836, 5.458], [5.236, 8.882, 9.489], [4.62, 3.964, 6.131], [1.947, 2.652, 9.64], [7.108, 5.356, 10.299], [10.37, 7.475, 9.31], [3.237, 8.404, 7.977], [6.073, 3.482, 13.221], [9.991, 4.862, 16.687], [5.629, 8.896, 12.242], [3.086, 1.623, 10.306], [7.57, 10.186, 7.275], [0.569, 7.221, 17.577], [2.565, 8.672, 6.502], [8.783, 1.348, 11.926], [9.697, 3.078, 6.433], [5.413, 2.205, 13.911], [7.312, 7.973, 10.478], [5.721, 9.928, 13.55], [2.15, 1.126, 5.902], [9.974, 0.565, 7.339], [9.91, 5.659, 6.309], [6.497, 2.114, 6.662], [7.975, 6.582, 11.068], [7.138, 0.727, 6.092], [7.95, 1.193, 10.596], [8.919, 4.444, 6.781], [8.658, 4.427, 8.4], [4.135, 9.626, 8.605], [7.348, 4.099, 9.34], [7.71, 6.239, 12.585], [2.338, 5.377, 12.307], [6.092, 4.233, 8.277], [2.706, 1.407, 11.836], [2.488, 2.455, 6.798], [8.942, 10.105, 8.158], [6.124, 3.7, 6.734], [1.508, 7.546, 6.019], [8.492, 1.073, 5.247], [7.487, 2.634, 9.963], [8.89, 0.377, 9.541], [9.62, 8.48, 12.323], [3.309, 4.565, 8.263], [6.03, 0.002, 5.146], [0.724, 1.404, 5.169], [2.75, 5.087, 10.731], [4.032, 2.832, 21.876], [5.782, 3.949, 22.158], [0.535, 5.359, 21.676], [5.775, 5.32, 23.626], [2.572, 4.098, 19.958], [7.439, 0.364, 19.563], [7.606, 5.804, 19.589], [7.535, 1.366, 23.267], [7.532, 0.109, 21.685], [0.41, 2.224, 18.093], [2.281, 10.57, 23.639], [2.432, 2.915, 18.244], [7.529, 8.083, 21.868], [5.722, 6.77, 19.447], [3.237, 6.87, 18.468], [3.991, 9.693, 17.95], [2.262, 8.609, 18.139], [4.114, 0.408, 19.64], [9.385, 8.276, 18.304], [3.703, 5.759, 16.528], [4.02, 5.36, 21.676], [9.196, 3.435, 18.211], [9.285, 3.948, 22.16], [9.278, 5.322, 23.627], [2.256, 1.398, 19.69], [5.898, 1.537, 19.815], [9.287, 10.57, 23.637], [5.782, 10.57, 23.64], [5.779, 9.2, 22.167], [4.111, 5.435, 19.672], [4.029, 0.108, 21.683], [5.758, 9.43, 19.974], [0.534, 2.833, 21.878], [4.025, 6.611, 23.261], [2.282, 3.95, 22.164], [0.304, 0.718, 19.716], [0.534, 0.11, 21.679], [0.528, 8.084, 21.871], [5.786, 2.513, 23.687], [2.274, 7.763, 23.691], [4.162, 1.791, 18.054], [4.286, 4.399, 17.881], [2.101, 9.509, 16.079], [4.033, 1.363, 23.267], [9.03, 1.646, 19.685], [9.094, 4.235, 19.969], [9.193, 6.917, 19.69], [2.285, 2.512, 23.694], [5.78, 7.76, 23.689], [2.262, 1.915, 16.402], [5.782, 4.262, 20.038], [7.527, 6.613, 23.256], [4.978, 5.048, 15.276], [7.525, 5.359, 21.672], [5.694, 8.277, 18.092], [9.28, 9.201, 22.163], [0.534, 1.362, 23.267], [7.549, 7.614, 17.821], [4.575, 7.573, 16.392], [7.695, 0.383, 16.044], [7.536, 2.834, 21.873], [9.275, 7.763, 23.688], [9.271, 1.043, 14.928], [3.563, 6.168, 13.003], [2.278, 9.201, 22.164], [4.028, 8.084, 21.877], [9.119, 9.705, 16.739], [7.544, 4.623, 17.952], [2.279, 5.321, 23.638], [9.283, 2.513, 23.694], [9.172, 9.59, 19.904], [0.528, 6.615, 23.261], [1.92, 4.75, 17.354], [7.04, 9.742, 14.439], [5.696, 5.539, 13.42], [2.807, 8.18, 14.504], [0.612, 9.872, 18.256], [5.684, 0.93, 12.927], [3.899, 0.62, 16.162], [9.983, 0.072, 13.135], [1.848, 6.365, 15.559], [6.658, 7.159, 7.769], [9.299, 3.861, 13.929], [0.506, 0.652, 16.32], [2.483, 9.28, 20.002], [1.134, 1.462, 13.841], [6.622, 10.159, 17.677], [5.992, 3.054, 18.154], [3.753, 2.262, 14.07], [7.911, 1.998, 17.399]]}, "notes_on_the_results": {"known_limit": "Where our DFT code holds a lanthanide's 4f shell in the core, it uses pslibrary's PAW files with an added f projector. That projector was set by agreement with VASP, so a repeat in VASP isn't wholly independent. "}, "run_times": ["melt and quench of 2 cells with the learned potential PET-MAD, 64 runs (162 atoms): 2,013 to 7,165 s each on 4 vCPUs (AMD EPYC, Intel Xeon).", "r²SCAN relaxation in our DFT code, 127 runs (162 atoms): 134 to 1,082 s each on 16 vCPUs (AMD EPYC, Intel Xeon).", "HSE06 single point in our DFT code, 4 runs (162 atoms): 441 to 840 s each on 16 vCPUs (AMD EPYC, Intel Xeon)."]}